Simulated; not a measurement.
{"subject": "Diffusion of one C adatom on Ag(110)", "series": ["Adatoms on Ag(110), in which the adatom changes", "C adatoms on metals' fcc (110) faces, in which the substrate's metal changes"], "substrate": "The cell has Ag₈₄ and one adatom, in 11.53 × 12.23 Å at 90°, and is 24.1 Å high. It was cut from the fcc crystal (a = 4.077 Å in r²SCAN+rVV10), with close-packed rows along x, and its lowest 36 atoms are held. The clean slab was relaxed in each semilocal method, also from one random shake, which found nothing lower by over 0.02 eV. No other reconstruction was tried, whatever the real face does.", "method": {"r²SCAN+rVV10": "Plane-wave PAW in the DFT code, with a cutoff of 450 eV (the middle of a smooth one), 3 × 3 k-points centred on Γ, Gaussian smearing of 0.15 eV extrapolated to zero, and a dipole correction. Sites and saddles were run without spin, unless a test of each found a lower magnetic state. Each site and saddle is converged to 0.03 eV/Å on DFT's own forces, and each saddle's DFT curvature along its path is negative or nearly zero, unless a doubt says otherwise. Forces had an SCF tolerance of 1e-6 eV an atom, which is looser than the default. Each energy had the default, and the program's search for lower electronic states.", "PBEsol": "Converged in the same way at its own lattice constant (-0.6%), with a cutoff of 420 eV. Its points began at r²SCAN+rVV10's, and it had no search of its own for other sites or paths.", "RPBE": "Converged in the same way at its own lattice constant (+3.3%), with a cutoff of 420 eV. Its points began at r²SCAN+rVV10's, and it had no search of its own for other sites or paths.", "search": "The learned potential PET-MAD-S v1.6.0, corrected to this case's 25 r²SCAN+rVV10 points, proposed the structures. From 7 unlike places it found 2 sites and traced 4 paths between sites. Exchange with the surface's atoms isn't covered. Every energy here is DFT's, but which sites a saddle joins, and the stability of each point in other directions, rest on that corrected potential.", "left_out": "The energies have no zero-point or thermal part, and no spin–orbit coupling. The cell is neutral, and the surface has no defects but those named."}, "known_errors": ["Against 87 measured barriers on flat faces, mostly of metals, r²SCAN+rVV10's median error is 26% (0.08 eV), more often too high than too low, which misses our mark of 20%. Between cases that share an adatom or a substrate and differ by over 0.1 eV, it has the right order in 169 of 186 pairs, with a mean error of 47% of the mean difference. The measurements have errors too, and those of different laboratories sometimes differ severalfold. On the 67 that all three have, the median errors are 25% in r²SCAN+rVV10, 26% in PBEsol and 19% in RPBE.", "Against 26 measured adsorption energies of metal atoms, nearly all on metals, r²SCAN+rVV10's median error is 26% (0.53 eV; always guessing the measured median gives 15%), and it binds too strongly in 21. That misses our mark of 10%.", "A harder search from other starts, begun on another potential, was made for 24 random cases of this sort. It changed none of 31 barriers by over 0.03 eV, and 2 more had a value in only one of the searches. Rearranged structures are only met by chance, and it met one over 0.1 eV below the usual search's lowest in 1 of those cases. In one its lowest site was 1.6 eV (20%) higher.", "In 15 random cases on flat metals, two more layers with a finer k-mesh and more vacuum changed barriers by a mean of 0.01 eV (2% of their mean size) and at most 0.03 eV, and adsorption energies by a mean of 0.04 eV (1% or less of their mean size) and at most 0.14 eV. In 1 case the larger cell gave no barrier. In one more the two cells' lowest sites were unlike structures, 2.8 eV apart.", "In 11 random cases on flat metals, a wider cell changed barriers by a mean of 0.01 eV (3% of their mean size) and at most 0.07 eV, and adsorption energies by a mean of 0.04 eV (1% of their mean size) and at most 0.11 eV. In one more the two cells' lowest sites were unlike structures, 1.1 eV apart."], "meanings": "An adsorption energy is from the clean slab and the free atom, and is negative where the atom binds. A barrier for hopping is the highest saddle on the lowest route that was found from the adatom's lowest site to a copy of it, less that site's energy. A structure counts as rearranged, and not as a site, if an atom of the slab has left its place, or if the adatom lies over 2 Å below where it would touch the slab from above (by covalent radii).", "doubts": ["Some of these results are doubtful; see the notes after them."], "energies_eV": {"barrier for hopping, in the easiest direction": {"r²SCAN+rVV10": 0.215, "PBEsol": 0.224, "RPBE": 0.185}, "adsorption energy": {"r²SCAN+rVV10": -3.65, "PBEsol": -4.394, "RPBE": -3.29}, "adsorption energy in the rearranged structure": {"r²SCAN+rVV10": -3.694}}, "not_found": ["r²SCAN+rVV10 has no barrier for hopping in any other direction, as it didn't converge on a saddle at the top of the path."], "agreement_between_methods": ["The barrier for hopping spans 0.039 eV among these 3 methods, or 19% of their mean size.", "The adsorption energy spans 1.104 eV among these 3 methods, or 29% of their mean size.", "They agree on the sign of each energy that more than one of them gives."], "rates_per_second": {"about": "At 25, 100, 250 and 400 °C, for crossing one copy of that saddle from the site that its barrier counts from, by transition-state theory with no tunnelling or recrossing. Every method takes r²SCAN+rVV10's prefactors, which treat the adatom alone, on a held slab, as a quantum harmonic oscillator. The prefactors haven't been checked against measurements, and an error of 0.1 eV in a barrier changes a rate 49-fold at 25 °C and 5.6-fold at 400 °C.", "hopping, in the easiest direction": {"prefactor": "5.9e12, 5.9e12, 5.9e12, 5.9e12 (from vibrations of 7.9, 9.0 and 11.1 THz at the site, and 11.4 and 11.9 THz across the saddle)", "r²SCAN+rVV10": "1.4e9, 7.3e9, 5.0e10, 1.4e11", "PBEsol": "9.6e8, 5.5e9, 4.1e10, 1.2e11", "RPBE": "4.4e9, 1.9e10, 9.7e10, 2.4e11", "fastest_over_slowest": "4.6, 3.4, 2.4, 2"}}, "routes_in_r²SCAN+rVV10": {"barrier for hopping, in the easiest direction": "The route runs along the close-packed rows. On the corrected potential the route has 2 moves, of 1.5 and 1.5 Å, and advances by (-2.9, 0.0) Å."}, "sites_and_saddles_in_r²SCAN+rVV10": {"lowest site": {"place": "a hollow of the trough", "nearest_neighbours_A": "1 Ag at 2.17, 4 Ag at 2.28", "height_over_the_clean_slab's_outermost_atom_A": 0.5, "most_displaced_atom_of_the_slab": "Ag, by 0.34 Å", "adatom's_Bader_charge_e": -0.7, "adatom's_Hirshfeld_moment_muB": 0.0, "change_in_the_work_function_eV": 0.21, "atoms_around_the_adatom_A": "C 0.00 0.00 0.00; Ag 0.00 0.00 -2.17; Ag 1.42 -1.73 -0.40; Ag -1.42 -1.73 -0.40; Ag -1.42 1.73 -0.40; Ag 1.42 1.73 -0.40; Ag -2.95 0.00 -1.95; Ag 2.95 0.00 -1.95; Ag -1.46 -2.08 -3.33; Ag 1.46 -2.08 -3.33; Ag -1.46 2.08 -3.33; Ag 1.46 2.08 -3.33"}, "saddle of the hop in the easiest direction": {"energy_over_the_lowest_site_eV": 0.215, "place": "0.7 Å from a long bridge, in the trough", "nearest_neighbours_A": "1 Ag at 2.12, 2 Ag at 2.14", "height_over_the_clean_slab's_outermost_atom_A": 0.42, "most_displaced_atom_of_the_slab": "Ag, by 0.22 Å", "adatom's_Bader_charge_e": -0.63, "adatom's_Hirshfeld_moment_muB": 0.0, "change_in_the_work_function_eV": 0.17, "adatom's_rough_share_of_the_motion_along_the_path": 0.71, "atoms_around_the_adatom_A": "C 0.00 0.00 0.00; Ag 0.81 0.01 -1.96; Ag -0.72 -1.98 -0.33; Ag -0.72 1.99 -0.33; Ag -2.14 0.01 -1.75; Ag 2.15 -1.91 -0.40; Ag 2.16 1.94 -0.40; Ag -0.69 -2.05 -3.24; Ag -0.69 2.07 -3.24; Ag 3.68 0.01 -1.80; Ag -3.60 -2.04 -0.40; Ag -3.59 2.06 -0.40"}, "other site 1": {"energy_over_the_lowest_site_eV": 0.086, "place": "a long bridge, in the trough", "nearest_neighbours_A": "2 Ag at 2.11, 2 Ag at 2.18", "height_over_the_clean_slab's_outermost_atom_A": 0.25, "most_displaced_atom_of_the_slab": "Ag, by 0.10 Å", "adatom's_Bader_charge_e": -0.62, "adatom's_Hirshfeld_moment_muB": 0.0, "change_in_the_work_function_eV": 0.12, "atoms_around_the_adatom_A": "C 0.00 0.00 0.00; Ag 0.00 2.10 -0.17; Ag 0.00 -2.10 -0.17; Ag 1.50 0.00 -1.58; Ag -1.50 0.00 -1.58; Ag 2.90 2.07 -0.24; Ag 2.90 -2.07 -0.24; Ag -2.91 2.07 -0.24; Ag -2.91 -2.08 -0.24; Ag 0.00 2.04 -3.06; Ag 0.00 -2.05 -3.06"}, "rearranged structure": {"energy_over_the_lowest_site_eV": -0.045, "place": "beneath the surface", "nearest_neighbours_A": "2 Ag at 2.11, 2 Ag at 2.15, 1 Ag at 2.27, 1 Ag at 2.28", "height_over_the_clean_slab's_outermost_atom_A": -1.1, "most_displaced_atom_of_the_slab": "Ag, by 0.30 Å", "adatom's_Bader_charge_e": -0.74, "adatom's_Hirshfeld_moment_muB": 0.0, "change_in_the_work_function_eV": -0.03, "atoms_around_the_adatom_A": "C 0.00 0.00 0.00; Ag 1.69 0.00 1.25; Ag -1.69 0.00 1.26; Ag 0.00 2.15 -0.19; Ag 0.00 -2.15 -0.19; Ag -1.46 0.00 -1.74; Ag 1.47 0.00 -1.74; Ag -2.91 2.07 -0.22; Ag -2.91 -2.07 -0.22; Ag 2.91 -2.07 -0.22; Ag 2.91 2.07 -0.22; Ag 0.00 2.06 -3.15; Ag 0.00 -2.06 -3.15"}}, "clean_surface": {"work_function_eV": {"r²SCAN+rVV10": 4.19, "PBEsol": 4.29, "RPBE": 3.98}, "top_layer's_d_band_centre_from_the_Fermi_level_eV": {"r²SCAN+rVV10": {"Ag": -4.32}}}, "free_atom": {"moment_muB": {"r²SCAN+rVV10": 2.0, "PBEsol": 2.0, "RPBE": 2.0}}, "notes_on_the_results": {"doubts": ["The search met a structure in which the atom has gone beneath the surface, or displaced or reacted with its atoms, and which is 0.04 eV lower in r²SCAN+rVV10. So any barriers are those of a metastable adatom, and the barrier to that structure, which wasn't calculated, may be lower."]}, "run_times": ["r²SCAN+rVV10 relaxation of a bulk metal in the DFT code (1 atoms): 8 s on 8 vCPUs (AMD EPYC).", "r²SCAN+rVV10 relaxation of a clean slab (84 atoms): 518 s on 16 vCPUs (AMD EPYC).", "search for sites and paths on the learned potential PET-MAD-S v1.6.0 (85 atoms): 215 s on 8 vCPUs (Intel Xeon).", "r²SCAN+rVV10 single points that steer the search in the DFT code, 3 runs (85 atoms): 9 to 21 s each on one H100.", "search for sites and paths on the learned potential PET-MAD-S v1.6.0, corrected to the DFT points so far, 4 runs (85 atoms): 268 to 924 s each on 8 vCPUs (AMD EPYC, Intel Xeon).", "r²SCAN+rVV10 points that settle a minimum, and its search for lower states, in the DFT code, 3 runs (85 atoms): 43 to 57 s each on one H100.", "r²SCAN+rVV10 points that settle a saddle, and its search for lower states, in the DFT code, 4 runs (85 atoms): 36 to 75 s each on one H100.", "r²SCAN+rVV10 single point of a clean slab, with the search for lower states, in the DFT code (84 atoms): 584 s on 16 vCPUs (AMD EPYC).", "r²SCAN+rVV10 states of a free atom in the DFT code (1 atoms): 32 s on 8 vCPUs (AMD EPYC).", "r²SCAN+rVV10 single points for the adatom's vibrations in the DFT code, 2 runs (85 atoms): 25 s each on one H100.", "PBEsol relaxation of a bulk metal in the DFT code (1 atoms): 8 s on 8 vCPUs (AMD EPYC).", "PBEsol relaxation of a clean slab, 2 runs (84 atoms): 24 to 316 s each on 16 vCPUs (AMD EPYC).", "PBEsol single point of a clean slab, with the search for lower states, in the DFT code (84 atoms): 492 s on 16 vCPUs (AMD EPYC).", "PBEsol states of a free atom in the DFT code (1 atoms): 39 s on 8 vCPUs (AMD EPYC).", "PBEsol points that settle a minimum, and its search for lower states, in the DFT code, 2 runs (85 atoms): 35 to 38 s each on one H100.", "PBEsol points that settle a saddle, and its search for lower states, in the DFT code (85 atoms): 35 s on one H100.", "RPBE relaxation of a bulk metal in the DFT code (1 atoms): 8 s on 8 vCPUs (AMD EPYC).", "RPBE relaxation of a clean slab, 2 runs (84 atoms): 24 to 328 s each on 16 vCPUs (AMD EPYC).", "RPBE single point of a clean slab, with the search for lower states, in the DFT code (84 atoms): 362 s on 16 vCPUs (AMD EPYC).", "RPBE states of a free atom in the DFT code (1 atoms): 84 s on 8 vCPUs (AMD EPYC 9755).", "RPBE points that settle a minimum, and its search for lower states, in the DFT code, 2 runs (85 atoms): 32 to 38 s each on one H100.", "RPBE points that settle a saddle, and its search for lower states, in the DFT code (85 atoms): 42 s on one H100."]}